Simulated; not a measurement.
{"formula": "Li4MgPoO6", "space_group": "C2", "property": "spin–orbit splittings at the band edges", "method": {"name": "r²SCAN with spin–orbit coupling", "program": "dft", "known_error": "In our tests on 11 semiconductors with no atom heavier than tellurium, r²SCAN's split-off energies were typically 5% under the measured ones (in Carrier and Wei, arXiv:cond-mat/0403409), while its gaps are usually too narrow, and its spin splittings have had only one test against measurement (Sakano et al., arXiv:1205.3005)."}, "notes": ["The bands, and so the gap, were made self-consistent with spin–orbit coupling, with no atom moved.", "Coordinates of k are in the reciprocal axes of the conventional cell.", "The remaining notes are on the crystal's structure and ground state.", "Nearly all the compounds of Po from which the hull is built are copies of like elements' compounds, so a missing competing phase is likelier than usual."], "caution": "The crystal's structure or ground state is in some doubt; see the notes after the results.", "values": {"r²SCAN_gap_without_the_coupling_eV": 2.41, "r²SCAN_gap_with_the_coupling_eV": 2.44, "valence_top_at": "zone-boundary point k = (0, 1, 0)", "conduction_bottom_at": "Γ", "valence_spin_splitting_meV": 0, "valence_spin_splitting_coefficient_α_eV_Å": "under 0.05", "conduction_spin_splitting_meV": 0, "conduction_spin_splitting_coefficient_α_eV_Å": "under 0.05"}, "structure": {"cell": {"a": 5.256, "b": 9.069, "c": 5.208, "beta": 109.88}, "sites": [["Li", "2a", 0, 0, 0], ["Li", "2a", 0, 0.3182, 0], ["Li", "2a", 0, 0.6657, 0], ["Li", "2b", 0, 0.1598, 0.5], ["Mg", "2b", 0, 0.8279, 0.5], ["Po", "2b", 0, 0.4937, 0.5], ["O", "4c", 0.2303, 0.6574, 0.7394], ["O", "4c", 0.2418, 0.4891, 0.2675], ["O", "4c", 0.2519, 0.8366, 0.262]], "relaxed_in": "r²SCAN", "starting_structure": "a guess, made by putting other elements into another crystal's structure, with its cell estimated from like compounds, by learned potentials and a fit to DFT's volumes"}, "ground_state": {"method": "r²SCAN", "program": "dft", "energy_above_hull_meV_per_atom": 0, "magnetic_order": "none"}, "notes_on_the_results": {"notes": ["Without the coupling, neither edge is a threefold level that lies clear of the other bands, so no split-off energy is given.", "Spins at the valence edge: the band's two branches lie within 1 meV of each other. Near the zone-boundary point k = (0, 1, 0) they have no splitting that is linear in k, or one with a coefficient under 0.05 eV Å. The fit gives about 0.017, which is too small to be resolved here.", "Spins at the conduction edge: the band's two branches lie within 1 meV of each other. Near Γ they have no splitting that is linear in k, or one with a coefficient under 0.05 eV Å.", "The remaining notes are on the crystal's structure and ground state.", "Spin–orbit coupling narrows the gap in r²SCAN little, if at all. In our tests on such compounds of Pb, Bi or Po, that gap was typically 20 to 30% narrower than HSE06's, which may itself be too wide."]}, "run_times": {"this_property": ["r²SCAN+SOC single point with band energies (12 atoms, 100 k-points, with a search for the band edges over many further k-points): 65 s on 16 vCPUs (Intel Xeon)."]}}